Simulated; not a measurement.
{"formula": "TaMo", "space_group": "Cmmm", "property": "orbital make-up of the electronic states", "method": {"name": "r²SCAN, with Löwdin's projections of the states", "program": "our DFT code", "known_error": "In our tests on 61 crystals, our DFT code and VASP agreed within 0.05 eV on a centre and 1 point on a share nine times in ten, but another choice of orbitals often changes a share by 10 to 60% of itself, and typically moves a centre by 0.1 eV, or by 0.3 for an early metal's d and 0.7 for a metal's p."}, "notes": ["Our DFT code projects the states on free atoms' orbitals, made orthogonal by Löwdin's method, and our own script averages over energy, so counts and shares are approximate.", "A shell's centre is the mean energy of the middle 80% of its filled states, over all its element's atoms, and its marks are the means around their 10% and 90% points. Its count includes its share of the bonds, so a formally empty shell has one too.", "Energies are from the Fermi level, and states are counted down to −17 eV. A shell may have gaps between its marks, so its centre is a mean and needn't be a level. Weight in a distant band can pull a mark far out, and the centre too.", "Densities of states are of both spins, and are converged to about 5%, except beside narrow peaks and in dips. Those at the Fermi level are averaged over about 0.1 eV, so beside a steep edge they take in its tail.", "The rest of the states lies in shells that aren't named, such as most elements' outer s, or in no orbital, as between the atoms. Most metals' empty p shells aren't projected on, so their neighbours' counts and shares take in part of that weight.", "These states are calculated without spin–orbit coupling, which would split Ta 5d."], "values": {"filled_shells": {"Ta 5d": {"electrons_per_atom": 4.0, "centre_eV": -2.03, "lower_mark_eV": -4.0, "upper_mark_eV": -0.4}, "Mo 4d": {"electrons_per_atom": 5.2, "centre_eV": -2.15, "lower_mark_eV": -4.0, "upper_mark_eV": -0.6}}, "states_at_the_fermi_level_per_eV_per_atom": 0.7, "mean_states_per_eV_per_atom_in_ranges_from_the_fermi_level": {"−1.5 to 0 eV": 1.22, "−0.3 to 0 eV": 0.92, "0 to 0.3 eV": 0.55, "0 to 1.5 eV": 0.49}, "shares_at_the_fermi_level_percent": {"Ta 5d": 47, "Mo 4d": 37, "the rest": 16}, "states_at_the_fermi_level_per_eV_per_atom_of_its_element": {"Ta 5d": 0.66, "Mo 4d": 0.52}}, "structure": {"cell": {"a": 3.221, "b": 4.661, "c": 4.447}, "sites": [["Ta", "2a", 0, 0, 0], ["Mo", "2c", 0.5, 0, 0.5]], "relaxed_in": "r²SCAN", "starting_structure": "a calculated one from the Materials Project"}, "ground_state": {"method": "r²SCAN", "program": "our DFT code", "energy_above_hull_meV_per_atom": 94, "magnetic_order": "none"}, "notes_on_the_results": {"notes": ["Within 1.5 eV of the Fermi level the density of states, per eV and atom and averaged over about 0.1 eV, is highest (1.60) at −0.95 eV. It stays above half of that from −2.48 to −0.08 eV, which reaches beyond those 1.5 eV. Within 1.5 eV of the Fermi level it is lowest (0.38) at +0.70 eV.", "The remaining notes are on the crystal's structure and ground state.", "The crystal lies 94 meV per atom above another structure of this formula, one from OQMD in space group Pm-3m."]}, "run_times": {"this_property": ["Our DFT code, r²SCAN single point with density of states (2 atoms, 1,352 k-points, 9,375-point k-mesh for the density of states): 22 s on 4 vCPUs (AMD EPYC)."]}}